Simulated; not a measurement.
{"series": "Metals at charge 0 in amorphous GeS₂", "what_changes": "the metal", "about": "These values are gathered from the members' own records, and the series may have further members that aren't given here. A pair of members is compared in the methods that have both. The methods disagree on it if two put it in opposite orders, each by more than any stated margin, and it's otherwise too close to tell if one is within that margin. Signs are counted likewise. A percentage is null where the mean size is within the margin. Agreement between methods doesn't show that they're right.", "quantities": [{"quantity": "the barrier to moving 10 Å from the lowest site, in eV", "methods_and_checks": ["Plane-wave PAW DFT, at Γ, as means over one to four periodic amorphous cells. The cells were quenched by a learned potential, or built by bond switching with an assumed chemistry and annealed by one, and then relaxed by DFT. r²SCAN found the structures. The other methods are single points at its lowest sites and its one or two highest tops, and may themselves prefer others. DD-PBE0 is PBE0 with 1/ε∞ of exact exchange. The guest is one added atom, and a charge is the whole cell's. The barriers missed their check, as singly charged ions' barriers in SiO₂ and As₂Se₃ were about a quarter too low, and most other films and charges are unchecked. Cells scatter by about 20%, and barriers over 2.8 eV are usually too high, as lower chains are missed."], "members": [{"member": "Li", "note": "r²SCAN's cells give 0.66 and 0.50. Some have doubts on their state or path.", "r²SCAN": 0.58, "r²SCAN+rVV10": 0.57, "PBEsol": 0.58, "HSE06": 0.61, "DD-PBE0": 0.62}, {"member": "Be", "note": "Some have doubts on their state or path.", "r²SCAN": 2.19, "r²SCAN+rVV10": 2.2, "PBEsol": 2.06, "HSE06": 2.31, "DD-PBE0": 2.31}, {"member": "Mg", "note": "Some have doubts on their state or path."}, {"member": "Al", "note": "Some have doubts on their state or path.", "r²SCAN+rVV10": 2.98, "PBEsol": 2.67, "HSE06": 3.11}, {"member": "Ca", "note": "Some have doubts on their state or path.", "r²SCAN": 1.26, "r²SCAN+rVV10": 1.24, "HSE06": 1.27, "DD-PBE0": 1.26}, {"member": "Sc", "note": "Some have doubts on their state or path.", "r²SCAN": 1.9, "PBEsol": 1.74, "DD-PBE0": 2.02}, {"member": "V", "note": "Some have doubts on their state or path.", "PBEsol": 1.98}, {"member": "Cr", "note": "Some have doubts on their state or path.", "r²SCAN": 1.64, "r²SCAN+rVV10": 1.64, "PBEsol": 1.74}, {"member": "Mn", "note": "Some have doubts on their state or path.", "r²SCAN": 1.85, "r²SCAN+rVV10": 1.85, "PBEsol": 1.7, "HSE06": 1.97, "DD-PBE0": 1.96}, {"member": "Fe", "note": "Some have doubts on their state or path.", "r²SCAN+rVV10": 2.27, "PBEsol": 2.31, "HSE06": 2.31, "DD-PBE0": 2.31}, {"member": "Co", "note": "Some have doubts on their state or path.", "PBEsol": 1.9, "HSE06": 1.64}, {"member": "Ni", "note": "Some have doubts on their state or path.", "r²SCAN": 1.64, "HSE06": 1.62}, {"member": "Zn", "note": "Some have doubts on their state or path.", "r²SCAN": 1.8, "r²SCAN+rVV10": 1.81, "HSE06": 1.91, "DD-PBE0": 1.91}, {"member": "Ge", "note": "Some have doubts on their state or path.", "r²SCAN": 1.68, "PBEsol": 1.43}, {"member": "Rb", "note": "Some have doubts on their state or path.", "r²SCAN": 0.99, "r²SCAN+rVV10": 0.98, "PBEsol": 0.83, "HSE06": 0.95, "DD-PBE0": 0.95}, {"member": "Sr", "note": "Some have doubts on their state or path.", "r²SCAN": 1.51, "r²SCAN+rVV10": 1.5, "PBEsol": 1.36, "HSE06": 1.62, "DD-PBE0": 1.62}, {"member": "Zr", "note": "Some have doubts on their state or path.", "r²SCAN": 3.96, "r²SCAN+rVV10": 3.94, "PBEsol": 3.5, "HSE06": 4.23, "DD-PBE0": 4.24}, {"member": "Nb", "note": "Some have doubts on their state or path.", "r²SCAN": 2.28, "r²SCAN+rVV10": 2.27, "PBEsol": 1.96, "HSE06": 2.31, "DD-PBE0": 2.32}, {"member": "Mo", "note": "Some have doubts on their state or path.", "r²SCAN": 2.58, "r²SCAN+rVV10": 2.55, "PBEsol": 2.3, "HSE06": 2.79, "DD-PBE0": 2.78}, {"member": "Rh", "note": "Some have doubts on their state or path.", "r²SCAN": 2.05, "r²SCAN+rVV10": 2.03, "PBEsol": 1.99, "HSE06": 2.08, "DD-PBE0": 2.08}, {"member": "Pd", "note": "Some have doubts on their state or path.", "r²SCAN": 1.36, "PBEsol": 1.19, "HSE06": 1.27, "DD-PBE0": 1.27}, {"member": "Cd", "note": "Some have doubts on their state or path.", "r²SCAN": 1.4, "PBEsol": 1.25, "HSE06": 1.48, "DD-PBE0": 1.48}, {"member": "In", "note": "Some have doubts on their state or path.", "PBEsol": 0.95, "HSE06": 1.04, "DD-PBE0": 1.05}, {"member": "Sn", "note": "Some have doubts on their state or path.", "r²SCAN": 1.74, "PBEsol": 1.58}, {"member": "Sb", "note": "Some have doubts on their state or path.", "r²SCAN": 1.94, "HSE06": 2.07}, {"member": "Ba", "note": "Some have doubts on their state or path.", "r²SCAN": 1.22, "r²SCAN+rVV10": 1.24, "PBEsol": 1.21, "HSE06": 1.26, "DD-PBE0": 1.27}, {"member": "La", "note": "Some have doubts on their state or path.", "r²SCAN": 2.02, "r²SCAN+rVV10": 2.03, "PBEsol": 2.1, "HSE06": 2.17, "DD-PBE0": 2.17}, {"member": "Hf", "note": "Some have doubts on their state or path.", "r²SCAN": 2.82, "r²SCAN+rVV10": 2.78, "PBEsol": 2.53, "HSE06": 2.94, "DD-PBE0": 2.94}, {"member": "W", "note": "Some have doubts on their state or path.", "r²SCAN+rVV10": 4.71, "PBEsol": 4.32, "HSE06": 4.93, "DD-PBE0": 4.95}, {"member": "Re", "note": "Some have doubts on their state or path.", "r²SCAN": 2.44, "r²SCAN+rVV10": 2.41, "PBEsol": 2.27, "DD-PBE0": 2.52}, {"member": "Os", "note": "Some have doubts on their state or path.", "r²SCAN": 2.84, "r²SCAN+rVV10": 2.79, "HSE06": 3.02, "DD-PBE0": 3.02}, {"member": "Ir", "note": "Some have doubts on their state or path.", "r²SCAN": 2.36, "PBEsol": 2.29, "HSE06": 2.43, "DD-PBE0": 2.42}, {"member": "Pt", "note": "Some have doubts on their state or path.", "HSE06": 2.24, "DD-PBE0": 2.24}, {"member": "Tl", "note": "r²SCAN's cells give 0.91 and 0.73. Some have doubts on their state or path.", "r²SCAN": 0.82, "r²SCAN+rVV10": 0.82, "PBEsol": 0.68, "HSE06": 0.82, "DD-PBE0": 0.83}, {"member": "Pb", "note": "Some have doubts on their state or path.", "r²SCAN": 1.7, "PBEsol": 1.56}, {"member": "Bi", "note": "Some have doubts on their state or path.", "r²SCAN+rVV10": 1.62, "PBEsol": 1.32, "HSE06": 1.78}]}]}